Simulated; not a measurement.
{"film": "amorphous In–Ga oxide (In:Ga = 1:2)", "defect": "one added H", "method": "Plane-wave PAW DFT in VASP 6.6.1, with the potentials In_d, Ga_d_GW, Zn, O and H, at 450 eV, in a periodic amorphous cell of about 72 metal atoms, made self-consistent at the one k-point (¼, ¼, ¼). Each run begins with a rough one in PBEsol, which in a charged cell gives a BRMIX warning, as it starts from neutral atoms. Every run is a single point at a structure that r²SCAN relaxed in our DFT code, in a cell that a learned potential had quenched. A defect's structure is a minimum from a search about one site. It needn't be the lowest there, nor its charge the stable one. The cell has one defect for about 100 O, and a uniform background cancels any charge. Its O are matched to the perfect film's by the least movement, which also names any vacant site, and a distance from the defect is from the nearest of that site and its H. The O K edge is the absorption of X-rays by one O's 1s electron, in the dipole approximation, as the mean of three polarisations. The cell is made self-consistent, without spin, with a whole 1s electron or half of one taken from that O and from the cell, in the meta-GGA r²SCAN or LAK. With that density held, the empty levels are found at four special k-points. A line's energy is its level, plus the cost in total energy of the whole hole in the same functional, plus one constant for each method, which puts crystalline ZnO's highest peak at 537.6 eV, the median of seven published spectra, which span 1.1 eV. Lines are Gaussians, 1 eV wide at half height, and there are no vibrations or excitations of a second electron. Everything is for 528 to 548 eV. The edge is where the cross-section first reaches 0.25 Mb, the mean energy is weighted by it, and a peak is a maximum that stands out by 3% of the highest. An initial-state shift is the depth of r²SCAN's 1s level with no hole, less the mean in the perfect cell. For that, the levels of the half of the atoms that lie furthest from the defect are aligned with the perfect cell's. The O is the hydroxyl's, or at a vacancy the one within 4 Å whose level the vacancy changes most, up or down. It's compared with the O at the same site of the perfect film. A film's spectrum would be the mean over all its O. The initial-state shifts aren't corrected for the charged defect's periodic images or background. In, Ga and Zn count as bonded to O within 2.65, 2.35 and 2.5 Å, and to H within 2.45, 2.2 and 2.25, and H to O within 1.3.", "film's_making": "The film is modelled by 8 cubic, periodic and stoichiometric cells of 180 atoms, with no surface and no hydrogen of their own. A learned potential cooled each from a melt, at 10 K/ps from 1,900 to 700 K, at no pressure. r²SCAN relaxed the cells to zero pressure, though a cube keeps a shear stress of about 1 GPa, and aged them: it put a vacancy (neutral, and +2) or a proton at each O, or a hydride beside each metal atom, relaxed, undid that and relaxed again, and kept any form that was over 0.04 eV lower with no O–O or metal–metal bond. A wider search can still find lower ones. A sputtered or ALD film isn't made so, and its structure may differ.", "known_errors": "At three sites in r²SCAN with a whole hole, a 3×3×3 mesh in place of the four k-points changed the cross-section by 1% on average, and moved the edge and peaks by at most 0.1 eV, though a faint peak can come or go. No larger cell was tried, and no second code has repeated a spectrum.", "lab_check": "Six measured peaks of crystalline β-Ga₂O₃, In₂O₃ and Mg(OH)₂ were compared with our nearest ones. On the scale that we had fixed beforehand, from the highest peaks of ZnO and MgO, r²SCAN's with a whole hole were 1.0 eV off on average, or 30% of the peaks' spacing, which misses our bar of 15%. That matched different peaks of MgO, so after seeing the spectra we set the scale here on ZnO alone. On it the miss is 0.5 eV (15%) with a whole hole in either functional, which is no fresh test. Half a hole does as well on the oxides, but gives no separate first peak in the hydroxide. The heights weren't checked, and we found no measured spectrum of a film like these or of a defect.", "series": "O K edges: added H atoms in amorphous In–Ga oxide (In:Ga = 1:2)", "cell": {"name": "cell 8, site 115", "atoms_with_no_defect": "In24 Ga48 O108", "side_Å": 13.18, "film's_density_g/cm³": 5.82}, "charge": "+1", "hydrogen_is": "a hydroxyl", "atoms_within_4_Å_of_the_defect_or_described_below,_by_their_numbers_in_this_cell,_xyz_in_Å": "H 180: 0.00 0.00 0.00; O 144: -0.01 -1.01 0.09; O 83: 0.28 1.63 -0.02; Ga 46: -1.06 -1.86 -1.17; O 115: 1.56 -0.69 2.19; In 3: 2.21 -1.70 0.44; O 126: -2.27 -0.59 -1.57; Ga 63: 2.04 1.96 -0.32; O 151: 2.96 0.36 -0.32; In 19: -0.18 -1.70 2.47; Ga 70: -0.81 2.86 -0.78; O 133: 1.50 -0.04 -3.00; O 120: -3.39 0.58 0.89; O 134: 0.97 -3.24 1.21; Ga 28: -3.39 0.87 -1.01; O 104: -0.60 2.55 -2.62; O 101: -2.62 2.61 -0.57; Ga 36: 3.12 -0.17 -2.10; O 103: -0.31 -2.63 -2.67; O 150: -1.73 -0.26 3.34; Ga 37: 0.87 1.70 -3.28; O 123: 2.98 -1.95 -1.54; O 155: 0.98 1.95 3.21; Ga 59: 2.29 0.68 3.09; In 15: -3.22 -1.20 1.86; O 146: 2.23 2.38 -2.17; O 85: -1.91 -2.79 2.11", "O": "atom 144", "is": "a hydroxyl's O", "neighbours_(and_how_many_O_each_metal_has)": "Ga at 1.85 Å (4 O), In at 2.35 Å (6 O), In at 2.49 Å (6 O); H at 1.013 Å", "from_the_defect_Å": 1.01, "in_the_perfect_film": "Ga at 1.78 Å (4 O), In at 2.12 Å (6 O), In at 2.22 Å (6 O)", "moved_from_there_Å": 0.41, "initial-state_shift_in_r²SCAN_eV": 0.85, "of_which_the_change_from_the_perfect_film_eV": 1.36, "absorption_in_the_perfect_film": {"cross-section_in_Mb_at_every_0.5_eV_from_528_eV": {"r²SCAN, whole hole": "0.00 0.00 0.00 0.00 0.01 0.03 0.11 0.28 0.54 0.69 0.70 0.83 0.95 0.82 0.65 0.55 0.62 0.73 0.71 0.67 0.63 0.60 0.61 0.59 0.57 0.57 0.57 0.50 0.42 0.39 0.40 0.35 0.31 0.33 0.35 0.34 0.32 0.32 0.35 0.38 0.41", "r²SCAN, half a hole": "0.00 0.00 0.00 0.00 0.02 0.07 0.15 0.31 0.50 0.57 0.64 0.75 0.86 0.93 0.80 0.67 0.75 0.83 0.86 0.85 0.78 0.75 0.73 0.69 0.69 0.73 0.72 0.62 0.55 0.55 0.49 0.42 0.40 0.40 0.39 0.37 0.36 0.38 0.40 0.42 0.46", "LAK, whole hole": "0.00 0.00 0.00 0.00 0.01 0.04 0.13 0.33 0.57 0.67 0.68 0.83 0.94 0.79 0.63 0.57 0.65 0.71 0.67 0.63 0.58 0.57 0.60 0.59 0.54 0.51 0.51 0.48 0.41 0.39 0.39 0.34 0.31 0.33 0.36 0.35 0.32 0.32 0.35 0.38 0.41"}, "peaks_in_eV_(and_Mb)": {"r²SCAN, whole hole": "534.0 (0.95), 536.6 (0.73), 545.1 (0.35)", "r²SCAN, half a hole": "534.4 (0.93), 537.2 (0.87), 540.7 (0.73)", "LAK, whole hole": "533.9 (0.94), 536.5 (0.71), 539.1 (0.60), 545.1 (0.36)"}, "edge_eV": {"r²SCAN, whole hole": 531.43, "r²SCAN, half a hole": 531.35, "LAK, whole hole": 531.33}, "mean_energy_eV": {"r²SCAN, whole hole": 538.45, "r²SCAN, half a hole": 538.7, "LAK, whole hole": 538.4}}, "absorption_with_the_defect": {"cross-section_in_Mb_at_every_0.5_eV_from_528_eV": {"r²SCAN, whole hole": "0.00 0.00 0.00 0.00 0.00 0.00 0.00 0.00 0.01 0.04 0.12 0.29 0.55 0.74 0.81 0.84 0.76 0.73 0.80 0.89 0.98 0.90 0.88 1.13 1.35 1.15 0.77 0.53 0.47 0.51 0.52 0.42 0.33 0.31 0.33 0.34 0.37 0.38 0.36 0.33 0.31", "r²SCAN, half a hole": "0.00 0.00 0.00 0.00 0.00 0.00 0.00 0.01 0.03 0.07 0.15 0.29 0.45 0.57 0.72 0.83 0.82 0.75 0.67 0.77 0.83 0.72 0.65 0.72 0.93 1.29 1.48 1.26 1.01 0.89 0.76 0.57 0.47 0.45 0.44 0.45 0.47 0.44 0.40 0.38 0.38", "LAK, whole hole": "0.00 0.00 0.00 0.00 0.00 0.00 0.00 0.00 0.01 0.04 0.13 0.29 0.53 0.72 0.79 0.87 0.82 0.77 0.83 0.89 0.93 0.88 0.87 1.04 1.23 1.10 0.77 0.53 0.45 0.47 0.49 0.43 0.34 0.32 0.33 0.34 0.36 0.38 0.37 0.33 0.31"}, "peaks_in_eV_(and_Mb)": {"r²SCAN, whole hole": "535.4 (0.84), 538.0 (0.98), 540.0 (1.35), 542.7 (0.53), 546.4 (0.38)", "r²SCAN, half a hole": "535.6 (0.84), 537.9 (0.84), 540.9 (1.48)", "LAK, whole hole": "535.6 (0.87), 538.0 (0.93), 540.0 (1.23), 542.9 (0.49), 546.6 (0.38)"}, "edge_eV": {"r²SCAN, whole hole": 533.39, "r²SCAN, half a hole": 533.38, "LAK, whole hole": 533.41}, "mean_energy_eV": {"r²SCAN, whole hole": 539.54, "r²SCAN, half a hole": 540.17, "LAK, whole hole": 539.53}}, "change_from_the_perfect_film_eV": {"edge": {"r²SCAN, whole hole": 1.96, "r²SCAN, half a hole": 2.04, "LAK, whole hole": 2.07}, "mean energy": {"r²SCAN, whole hole": 1.1, "r²SCAN, half a hole": 1.47, "LAK, whole hole": 1.13}}, "run_times": ["r²SCAN ground state, with core levels and field gradients, in VASP, 2 runs (180 to 181 atoms): 852 to 1,226 s each on 16 vCPUs (AMD EPYC).", "r²SCAN single point with a core hole, and its absorption at that density, in VASP, 2 runs (180 to 181 atoms): 2,608 to 2,849 s each on 16 vCPUs (AMD EPYC).", "r²SCAN single point with half a core hole, and its absorption at that density, in VASP, 2 runs (180 to 181 atoms): 1,220 to 1,567 s each on 16 vCPUs (AMD EPYC).", "LAK single point with a core hole, and its absorption at that density, in VASP, 2 runs (180 to 181 atoms): 3,024 to 3,784 s each on 16 vCPUs (AMD EPYC).", "LAK ground state, with core levels and field gradients, in VASP, 2 runs (180 to 181 atoms): 830 to 1,072 s each on 16 vCPUs (AMD EPYC, Intel Xeon)."]}